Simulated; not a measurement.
{"formula": "Ba2Te3", "space_group": "P-1", "property": "Seebeck coefficient against doping and temperature", "of": {"carriers": "electrons"}, "method": {"name": "Boltzmann equation at a constant relaxation time, on HSE06's bands with spin–orbit coupling, as our own script fitted them to its levels and r²SCAN's", "program": "The DFT code and BoltzTraP2 26.3.1", "known_error": "In our only tests with gaps over 1 eV in r²SCAN, on three oxides and TiCoSb, whose gaps reach 2.2 eV, it fell short of all 14 measured coefficients, typically by a third."}, "notes": ["BoltzTraP2 interpolated the bands from 637 k-points that symmetry leaves distinct, and misses further points near the edges by about 2 meV.", "Each mass is that of one parabolic band with as many electrons and the same conductivity or Seebeck coefficient.", "While one sign of carrier conducts, the coefficient depends on how the relaxation time changes with energy, and not on its length. The second set of values has scattering in proportion to the density of states, which in doped crystals missed measurements by more, nearly always falling short, and sometimes had the wrong sign.", "The highest power factor is sought among the dopings of 10¹⁷ to 10²¹ per cm³ that give the coefficient the carriers' own sign, and leave the Fermi level within 0.5 eV of the gap.", "Doping only moves the Fermi level in the static crystal's bands, which is crude at 10²¹ per cm³. Phonon drag and polarons are left out, and whether the crystal can be so doped or so heated isn't calculated.", "The remaining notes are on the crystal's structure and ground state.", "Without spin–orbit coupling, a narrow gap in r²SCAN+rVV10 of a compound of Sb, Te, Hg or Tl can be too wide as well as too narrow."], "caution": "Some of these results are doubtful; see the notes after them.", "values": {"net_doping_per_cm3": [1e+18, 1e+19, 1e+20, 1e+21], "seebeck_coefficient_microvolt_per_K": {"300 K": [-498, -302, -125, -38], "600 K": [-590, -393, -204, -70], "900 K": [-646, -449, -256, -96]}, "seebeck_coefficient_with_scattering_by_density_of_states_microvolt_per_K": {"300 K": [-456, -261, -89, -14], "600 K": [-538, -341, -153, -37], "900 K": [-589, -392, -200, -63]}, "seebeck_coefficient_by_axis_microvolt_per_K": {"best conducting": {"300 K": [-497, -301, -124, -39], "600 K": [-590, -392, -204, -72], "900 K": [-647, -449, -257, -98]}, "second": {"300 K": [-521, -324, -143, -32], "600 K": [-610, -412, -220, -53], "900 K": [-650, -455, -258, -67]}, "third": {"300 K": [-498, -301, -115, -11], "600 K": [-571, -373, -180, -26], "900 K": [-604, -415, -220, -46]}}, "conductivity_over_relaxation_time_1e18_per_ohm_m_s": {"300 K": [0.1, 1.0, 10, 87], "600 K": [0.1, 0.99, 9.7, 85], "900 K": [0.095, 0.94, 9.3, 82]}, "conductivity_over_relaxation_time_by_axis_1e18_per_ohm_m_s": {"best conducting": {"300 K": [0.3, 2.9, 29, 240], "600 K": [0.28, 2.8, 27, 240], "900 K": [0.27, 2.6, 26, 230]}, "second": {"300 K": [0.012, 0.12, 1.4, 15], "600 K": [0.014, 0.14, 1.4, 13], "900 K": [0.014, 0.14, 1.4, 12]}, "third": {"300 K": [0.0061, 0.061, 0.59, 2.9], "600 K": [0.0054, 0.054, 0.5, 2.6], "900 K": [0.0046, 0.045, 0.42, 2.4]}}, "undoped_seebeck_coefficient_microvolt_per_K": {"900 K": -514}, "undoped_seebeck_coefficient_with_scattering_by_density_of_states_microvolt_per_K": {"900 K": -736}, "undoped_seebeck_coefficient_by_axis_microvolt_per_K": {"best conducting": {"900 K": -724}, "second": {"900 K": 547}, "third": {"900 K": 302}}, "undoped_conductivity_over_relaxation_time_1e18_per_ohm_m_s": {"900 K": 0.0035}, "undoped_conductivity_over_relaxation_time_by_axis_1e18_per_ohm_m_s": {"best conducting": {"900 K": 0.0087}, "second": {"900 K": 0.0012}, "third": {"900 K": 0.00066}}, "undoped_carriers_of_each_sign_per_cm3": {"900 K": 2.9e+16}, "fermi_level_above_the_conduction_band_bottom_eV": {"300 K": [-0.09, -0.03, 0.06, 0.3], "600 K": [-0.23, -0.11, 0.03, 0.29], "900 K": [-0.39, -0.21, -0.02, 0.28]}, "conductivity_mass_in_electron_masses": {"300 K": [0.27, 0.27, 0.28, 0.32], "600 K": [0.28, 0.28, 0.29, 0.33], "900 K": [0.3, 0.3, 0.3, 0.34]}, "seebeck_mass_in_electron_masses": {"300 K": [1.0, 1.0, 1.0, 1.3], "600 K": [1.1, 1.1, 1.1, 1.2], "900 K": [1.1, 1.1, 1.1, 1.1]}, "highest_power_factor_over_relaxation_time_1e10_W_per_m_K2_s": {"300 K": 16, "600 K": 48, "900 K": 84}, "doping_at_that_power_factor_per_cm3": {"300 K": 8e+19, "600 K": 4e+20, "900 K": 5e+20}, "seebeck_coefficient_at_that_power_factor_microvolt_per_K": {"300 K": -138, "600 K": -118, "900 K": -141}, "gap_of_these_bands_eV": 1.41}, "structure": {"cell": {"a": 5.289, "b": 5.881, "c": 7.133, "alpha": 84.03, "beta": 78.66, "gamma": 73.53}, "sites": [["Ba", "2i", 0.3325, 0.2874, 0.2334], ["Te", "1a", 0, 0, 0], ["Te", "2i", 0.3014, 0.3077, 0.7226]], "relaxed_in": "r²SCAN+rVV10", "starting_structure": "a calculated one from the Alexandria database"}, "ground_state": {"method": "r²SCAN+rVV10", "program": "dft", "energy_above_hull_meV_per_atom": 72, "magnetic_order": "none"}, "notes_on_the_results": {"notes": ["The bands are r²SCAN's, corrected by a fit to HSE06's own levels at 75 k-points. Near the edges the fit misses a point that is left out of it by about 8 meV, on average.", "The bands have a gap of 1.41 eV, against a gap of 1.05 eV in r²SCAN with spin–orbit coupling.", "Within 0.3 eV of their bottom, the conduction bands have minima at the zone-boundary point k = (0.5, 0, 0) (one valley). Here k is in the reciprocal axes of the conventional cell. Valleys with a barrier of under 15 meV between them count as one.", "The undoped values hang on the gap, and the coefficient above all on the assumption that electrons and holes have the same relaxation time. At 900 K they hold only for a perfect crystal, since a real one's defects can outnumber so few carriers. At 300 and 600 K the gap is too wide for the sums to give them.", "The values without an axis are for grains of all orientations side by side. In so low a symmetry the axes are the conductivity's principal ones, which are found anew at each doping and temperature. It can conduct under 5% as well along the second and along the third as it does at best, so the coefficient there is of little use, and a few carriers of the other sign can set it."]}, "run_times": {"this_property": ["r²SCAN single point, 2 runs (5 atoms): 8 s (60 k-points) and 19 s (210 k-points) on 4 vCPUs (AMD EPYC).", "r²SCAN single point with band energies, 3 runs (5 atoms, 60 k-points): from 9 s (bands at 30 k-points) to 18 s (bands at 186 k-points) on 4 vCPUs (AMD EPYC), summing to 43 s.", "r²SCAN+SOC single point with band energies, 8 runs (5 atoms, 60 k-points): from 5 s (bands at 7 k-points) to 44 s (bands at 154 k-points) on 16 vCPUs, summing to 2.5 min.", "Gaussian-process model of a hybrid's correction to the bands, 4 runs: 1 to 2 s each on 4 vCPUs (AMD EPYC), summing to 5 s.", "HSE06+SOC single point with band energies, 3 runs (5 atoms, 30 k-points, light settings): from 97 s to 2.3 min (both of those: bands at 18 k-points) on 16 vCPUs (Intel Xeon), summing to 6.0 min.", "BoltzTraP2, band interpolation and Boltzmann transport (5 atoms, 6 bands, 637 irreducible k-points): 8 s on 4 vCPUs (AMD EPYC).", "BoltzTraP2, band interpolation and search for valleys (5 atoms, 6 bands, 637 irreducible k-points): 6 s on 4 vCPUs (AMD EPYC).", "Together these used 2.4 vCPU-hours."]}}